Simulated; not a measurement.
{"formula": "CaAlCl5", "space_group": "C2/c", "property": "band gap", "method": {"name": "HSE06, without phonons or spin–orbit coupling, but for the values that name the coupling", "program": "dft"}, "notes": ["Coordinates of k are in the reciprocal axes of the conventional cell."], "values": {"band_gap_eV": 6.43, "gap_type": "direct", "valence_top_at": "Γ", "conduction_bottom_at": "Γ", "least_direct_gap_eV": 6.43, "band_gap_with_spin_orbit_eV": 6.42}, "structure": {"cell": {"a": 10.125, "b": 9.219, "c": 9.96, "beta": 119.11}, "sites": [["Ca", "4a", 0, 0, 0], ["Al", "4e", 0, 0.4201, 0.25], ["Cl", "4e", 0, 0.9149, 0.25], ["Cl", "8f", 0.0258, 0.2942, 0.4431], ["Cl", "8f", 0.1926, 0.4393, 0.8309]], "relaxed_in": "r²SCAN+rVV10", "starting_structure": "a calculated one from the Alexandria database"}, "ground_state": {"method": "r²SCAN+rVV10", "program": "dft", "energy_above_hull_meV_per_atom": 55, "band_gap_eV": 5.68, "magnetic_order": "none"}, "notes_on_the_results": {"notes": ["The valence bands are as high at a point near k = (0.17, 0, −0.5), to within 0.01 eV.", "The gap with spin–orbit coupling is HSE06's, less the 0.01 eV that the coupling takes from the gap in r²SCAN on this structure."], "on_the_method": {"known_error": "In our tests on 19 halides to which it gave over 6 eV, HSE06 was 2 eV narrower than the measured gap on average."}}, "run_times": {"this_property": ["HSE06 single point with band energies (14 atoms, 18 k-points, bands at 5 k-points): 19 s on 16 vCPUs (Intel Xeon).", "r²SCAN single point (14 atoms, 30 k-points): 18 s on 4 vCPUs (Intel Xeon).", "r²SCAN single point (14 atoms, 120 k-points): 8 s on 16 vCPUs (Intel Xeon).", "r²SCAN single point with band energies (14 atoms, 30 k-points, bands at 72 k-points): 12 s on 16 vCPUs (Intel Xeon).", "r²SCAN single point with band energies (14 atoms, 30 k-points, bands at 16 k-points): 10 s on 4 vCPUs (AMD EPYC).", "r²SCAN+SOC single point with band energies (14 atoms, 30 k-points, with a search for the band edges over many further k-points): 41 s on 16 vCPUs (Intel Xeon).", "Together these used 23 vCPU-minutes.", "Of these, the runs added for a study of the band edges with spin–orbit coupling (methods run: r²SCAN, r²SCAN+SOC) used 18 vCPU-minutes.", "A calculation may also rest on runs that weren't added for it."]}}